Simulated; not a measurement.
{"formula": "Mn5CrO8", "space_group": "C2/m", "property": "infrared spectrum", "method": {"name": "r²SCAN+U (U = 1.7 eV on Mn and 1 eV on Cr), from the harmonic vibrations at Γ and the Born charges, with those charges from Berry phases, and with the electronic permittivity in HSE06", "program": "dft", "known_error": "In our tests of r²SCAN on 200 measured infrared and Raman lines of 41 crystals, half of the frequencies were within 1.6% and nine in ten within 7%, soft ones worst, but no intensity was compared with a measurement; none of those tests was on a magnet."}, "notes": ["In our tests HSE06's electronic permittivity was 5% below the measured one in MnO, and 7 to 25% below PBEsol+U's in four oxides.", "By symmetry, the optical modes are 9Ag + 6Bg, seen in Raman spectra alone; and 10Au + 14Bu, seen in infrared spectra alone.", "Only a few kinds of bond are examined in naming a mode's motion, so it may also stretch others.", "The magnetic order has less symmetry than the atoms, and the modes are averaged over its domains, so any splitting that it causes is left out.", "The lines are at their harmonic, transverse frequencies. Stability away from Γ wasn't calculated. Intensities are areas, averaged over directions and for a mole of the formula as it's written. A relative one has the largest as 100, and is null where symmetry forbids the line. Brackets give the direction of the field that is absorbed. Only the main shares of the kinetic energy are given.", "The remaining notes are on the crystal's structure and ground state.", "In our tests on oxides, the gap in r²SCAN with a U missed measured ones by 0.5 eV on average, and was about as often too wide as too narrow.", "r²SCAN+U can choose the wrong magnetic order, or give one to a crystal that really has none."], "caution": "Some of these results are doubtful; see the notes after them.", "values": {"infrared_active_lines": 24, "strongest_line_cm-1": 478, "its_intensity_km_per_mol": 1410, "total_intensity_km_per_mol": 9172, "highest_polar_longitudinal_frequency_cm-1": 703, "lines": [{"frequency_cm-1": 140, "symmetry": "Au (∥ b)", "relative_intensity": 0, "raman_active": false, "kinetic_energy": "Mn 80%, O 15%"}, {"frequency_cm-1": 147, "symmetry": "Bu (⊥ b)", "relative_intensity": 4, "raman_active": false, "kinetic_energy": "Mn 62%, O 21%, Cr 17%"}, {"frequency_cm-1": 172, "symmetry": "Bg", "relative_intensity": null, "raman_active": true, "kinetic_energy": "Mn 73%, O 27%"}, {"frequency_cm-1": 172, "symmetry": "Au (∥ b)", "relative_intensity": 2, "raman_active": false, "kinetic_energy": "Mn 86%"}, {"frequency_cm-1": 175, "symmetry": "Bu (⊥ b)", "relative_intensity": 2, "raman_active": false, "kinetic_energy": "Mn 82%"}, {"frequency_cm-1": 178, "symmetry": "Ag", "relative_intensity": null, "raman_active": true, "kinetic_energy": "Mn 89%"}, {"frequency_cm-1": 185, "symmetry": "Ag", "relative_intensity": null, "raman_active": true, "kinetic_energy": "Mn 84%, O 16%"}, {"frequency_cm-1": 195, "symmetry": "Bu (⊥ b)", "relative_intensity": 1, "raman_active": false, "kinetic_energy": "Mn 80%"}, {"frequency_cm-1": 212, "symmetry": "Au (∥ b)", "relative_intensity": 0, "raman_active": false, "kinetic_energy": "Mn 59%, O 21%, Cr 20%"}, {"frequency_cm-1": 224, "symmetry": "Bu (⊥ b)", "relative_intensity": 2, "raman_active": false, "kinetic_energy": "Mn 72%, Cr 17%"}, {"frequency_cm-1": 241, "symmetry": "Bg", "relative_intensity": null, "raman_active": true, "kinetic_energy": "O 81%, Mn 19%"}, {"frequency_cm-1": 268, "symmetry": "Au (∥ b)", "relative_intensity": 10, "raman_active": false, "kinetic_energy": "Mn 61%, O 39%"}, {"frequency_cm-1": 277, "symmetry": "Bu (⊥ b)", "relative_intensity": 58, "raman_active": false, "kinetic_energy": "O 52%, Mn 42%", "motion": "stretches Mn–O"}, {"frequency_cm-1": 285, "symmetry": "Au (∥ b)", "relative_intensity": 6, "raman_active": false, "kinetic_energy": "Mn 58%, Cr 28%"}, {"frequency_cm-1": 303, "symmetry": "Ag", "relative_intensity": null, "raman_active": true, "kinetic_energy": "O 94%", "motion": "stretches Mn–O"}, {"frequency_cm-1": 327, "symmetry": "Ag", "relative_intensity": null, "raman_active": true, "kinetic_energy": "O 93%", "motion": "stretches Mn–O"}, {"frequency_cm-1": 343, "symmetry": "Bu (⊥ b)", "relative_intensity": 34, "raman_active": false, "kinetic_energy": "Mn 34%, O 34%, Cr 32%"}, {"frequency_cm-1": 349, "symmetry": "Bg", "relative_intensity": null, "raman_active": true, "kinetic_energy": "O 100%"}, {"frequency_cm-1": 375, "symmetry": "Bu (⊥ b)", "relative_intensity": 21, "raman_active": false, "kinetic_energy": "O 56%, Mn 43%"}, {"frequency_cm-1": 381, "symmetry": "Bu (⊥ b)", "relative_intensity": 18, "raman_active": false, "kinetic_energy": "Mn 52%, Cr 27%, O 21%"}, {"frequency_cm-1": 386, "symmetry": "Au (∥ b)", "relative_intensity": 9, "raman_active": false, "kinetic_energy": "O 57%, Mn 32%"}, {"frequency_cm-1": 407, "symmetry": "Bg", "relative_intensity": null, "raman_active": true, "kinetic_energy": "O 100%"}, {"frequency_cm-1": 430, "symmetry": "Bu (⊥ b)", "relative_intensity": 29, "raman_active": false, "kinetic_energy": "O 51%, Cr 25%, Mn 23%", "motion": "stretches Cr–O"}, {"frequency_cm-1": 432, "symmetry": "Ag", "relative_intensity": null, "raman_active": true, "kinetic_energy": "O 94%"}, {"frequency_cm-1": 448, "symmetry": "Au (∥ b)", "relative_intensity": 12, "raman_active": false, "kinetic_energy": "O 78%", "motion": "stretches Mn–O"}, {"frequency_cm-1": 456, "symmetry": "Bu (⊥ b)", "relative_intensity": 60, "raman_active": false, "kinetic_energy": "O 63%, Cr 23%", "motion": "stretches Cr–O"}, {"frequency_cm-1": 459, "symmetry": "Ag", "relative_intensity": null, "raman_active": true, "kinetic_energy": "O 95%", "motion": "stretches Mn–O"}, {"frequency_cm-1": 478, "symmetry": "Au (∥ b)", "relative_intensity": 94, "raman_active": false, "kinetic_energy": "O 78%, Mn 22%", "motion": "stretches Mn–O"}, {"frequency_cm-1": 478, "symmetry": "Bu (⊥ b)", "relative_intensity": 100, "raman_active": false, "kinetic_energy": "O 71%, Mn 27%"}, {"frequency_cm-1": 499, "symmetry": "Bg", "relative_intensity": null, "raman_active": true, "kinetic_energy": "O 94%", "motion": "stretches Mn–O"}, {"frequency_cm-1": 505, "symmetry": "Au (∥ b)", "relative_intensity": 59, "raman_active": false, "kinetic_energy": "O 85%", "motion": "stretches Mn–O"}, {"frequency_cm-1": 557, "symmetry": "Bg", "relative_intensity": null, "raman_active": true, "kinetic_energy": "O 99%", "motion": "stretches Mn–O"}, {"frequency_cm-1": 558, "symmetry": "Ag", "relative_intensity": null, "raman_active": true, "kinetic_energy": "O 100%"}, {"frequency_cm-1": 561, "symmetry": "Bu (⊥ b)", "relative_intensity": 17, "raman_active": false, "kinetic_energy": "O 79%, Mn 17%", "motion": "stretches Mn–O"}, {"frequency_cm-1": 588, "symmetry": "Au (∥ b)", "relative_intensity": 62, "raman_active": false, "kinetic_energy": "O 74%, Mn 18%", "motion": "stretches Mn–O"}, {"frequency_cm-1": 591, "symmetry": "Bu (⊥ b)", "relative_intensity": 44, "raman_active": false, "kinetic_energy": "O 79%, Mn 19%", "motion": "stretches Mn–O"}, {"frequency_cm-1": 595, "symmetry": "Ag", "relative_intensity": null, "raman_active": true, "kinetic_energy": "O 98%", "motion": "stretches Mn–O"}, {"frequency_cm-1": 629, "symmetry": "Bu (⊥ b)", "relative_intensity": 6, "raman_active": false, "kinetic_energy": "O 88%", "motion": "stretches Mn–O"}, {"frequency_cm-1": 642, "symmetry": "Ag", "relative_intensity": null, "raman_active": true, "kinetic_energy": "O 100%", "motion": "stretches Mn–O"}]}, "structure": {"cell": {"a": 10.77, "b": 5.831, "c": 5.86, "beta": 122.26}, "sites": [["Mn", "2a", 0, 0, 0], ["Mn", "4f", 0.25, 0.25, 0.5], ["Mn", "4i", 0.3718, 0, 0.1162], ["Cr", "2c", 0, 0, 0.5], ["O", "4i", 0.2238, 0, 0.6999], ["O", "4i", 0.2486, 0, 0.2841], ["O", "8j", 0.0056, 0.2236, 0.2495]], "relaxed_in": "r²SCAN+U (U = 1.7 eV on Mn and 1 eV on Cr)", "starting_structure": "a calculated one from the Materials Project"}, "ground_state": {"method": "r²SCAN+U", "program": "dft", "energy_above_hull_meV_per_atom": 12, "magnetic_order": "antiferromagnetic", "kind_of_order_is_decided_in_this_method": false}, "notes_on_the_results": {"notes": ["The second strongest line, at 478 cm⁻¹, is 94% as strong as the strongest, so a small error could make them change places.", "The Born charges, as means over directions and each element's atoms, are 2.73 for Mn, 2.93 for Cr and −2.07 for O. A line's dipole needn't follow from the mean Born charges, since their principal values run from 2.06 to 4.68 for Mn, from 1.96 to 4.26 for Cr and from −2.65 to −1.62 for O.", "The remaining notes are on the crystal's structure and ground state.", "The magnetic order is undecided, since the lowest states are too close to rank with confidence.", "The gap depends on the order: in r²SCAN+U and on the same k-points, another state, with a net moment of 1.0 μB per formula unit, has a gap that is 0.16 eV narrower."]}, "run_times": {"this_property": ["r²SCAN+U finite-difference Γ-point phonons with their ground state (28 atoms, 72 k-points, spin-polarised): 19 min on 16 vCPUs (AMD EPYC).", "r²SCAN+U single point with Berry-phase polarisation, 43 runs (28 atoms, 196 k-points, spin-polarised): 51 s to 2.5 min each on 16 vCPUs (AMD EPYC), summing to 81 min.", "HSE06 single point (28 atoms, 24 k-points, spin-polarised): 8.8 min on 16 vCPUs (AMD EPYC).", "HSE06 DFPT permittivity and Born charges with their ground state (28 atoms, 24 k-points, further k-points of its own for the field's response, spin-polarised): 6.9 min on 32 vCPUs (AMD EPYC).", "Together these used 33 vCPU-hours."]}}